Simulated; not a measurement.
{"formula": "LiIn", "space_group": "Fd-3m", "property": "relaxed structure and ground state", "method": {"name": "revPBE", "program": "dft", "in_general": "The crystal is relaxed with density functional theory in a plane-wave PAW code, using revPBE, a GGA functional, with spin. DFT starts from a learned potential's guess (PET-MAD or PET-OMat) where that lies near the starting structure, and from the starting structure too where the guess goes far. A few collinear magnetic orders are tried wherever a moment survives, and the relaxation keeps the starting symmetry unless such an order lowers it. All this is at 0 K, for perfectly ordered crystals, without zero-point energy, spin–orbit coupling, a Hubbard U or long-range dispersion forces."}, "values": {"volume_Å3_per_atom": 21.27, "density_g_per_cm3": 4.75, "formation_energy_eV_per_atom": -0.253, "band_gap_eV": 0.0, "magnetic_order": "none"}, "structure": {"origin_choice": 2, "cell": {"a": 6.981}, "sites": [["Li", "8a", 0.125, 0.125, 0.125], ["In", "8b", 0.375, 0.375, 0.375]], "relaxed_in": "revPBE", "starting_structure": "a measured one from the Crystallography Open Database", "before_relaxation": {"space_group": "Fd-3m", "origin_choice": 2, "cell": {"a": 6.786}, "sites": [["Li", "8a", 0.125, 0.125, 0.125], ["In", "8b", 0.375, 0.375, 0.375]]}}, "measured": ["Measured at an unlisted temperature: a = 6.786 Å (Zeitschrift für Physikalische Chemie, Abteilung B: Chemie der Elementarprozesse, Aufbau der Materie 20, 245, 1933; COD 1539527). Cells that old were often given in kX units, and so may be 0.2% too short. The relaxed volume is 8.9% larger."], "notes_on_the_results": {"notes": ["Relaxed LiIn: space group Fd-3m, 4 atoms in the primitive cell, 21.27 Å³ per atom, 4.75 g/cm³", "Neighbours: Li has 4 Li at 3.02 Å and 10 In (4 at 3.02 and 6 at 3.49 Å). In has 10 Li (4 at 3.02 and 6 at 3.49 Å) and 4 In at 3.02 Å.", "Formation energy: −0.253 eV per atom, from bcc Li (space group Im-3m) and tetragonal In (space group I4/mmm).", "Magnetism: no moments survive from a start with parallel spins.", "Band gap (revPBE): none, so it is a metal. Its electrons could fill whole bands, but these overlap the next by at least 0.86 eV. The density of states at the Fermi level, averaged over about 0.1 eV, is 0.23 per eV per atom."]}, "run_times": {"this_calculation": ["revPBE single point, 3 runs (4 atoms): from 2 s (5×5×5 k-mesh, spin-polarised) to 3 s (7×7×7 k-mesh, spin-polarised, light settings) on 4 vCPUs (Intel Xeon), summing to 7 s.", "revPBE relaxation, 2 runs (4 atoms): 6 s (8×8×8 k-mesh, 5 steps) and 7 s (14×14×14 k-mesh, 2 steps) on 4 vCPUs (Intel Xeon).", "revPBE single point with band energies (4 atoms, 8×8×8 k-mesh, bands at 96 k-points): 4 s on 4 vCPUs (Intel Xeon).", "Together these used 96 vCPU-seconds."]}}